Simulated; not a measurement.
{"formula": "Cr4SnGeC2", "space_group": "P-6m2", "property": "electric field gradients and quadrupole couplings", "method": {"name": "r²SCAN", "program": "dft", "known_error": "In our tests on 74 crystals, none a known magnet or with a U, 83 quadrupole couplings lay typically 10% from the measured ones, but small ones can be far off, and in four salts with nearly degenerate d orbitals Fe's Mössbauer splittings were mostly 1.6 to 3 times too large."}, "notes": ["The gradients are for atoms at rest. Vzz is the tensor's principal value of largest size. A coupling is the size of eQVzz/h, for the isotope's tabulated quadrupole moment Q (Stone, IAEA, INDC(NDS)-0833, 2021). A site's number counts its element's sites in the structure's order.", "Spin–orbit coupling is left out, which can move the gradients at and beside Sn. In our tests it moved some heavy elements' by next to nothing, and Bi's in Bi₂Se₃ by over half.", "The gradients are those of the magnetic state, whose order, uneven filling of the orbitals or slight distortion can give a site a gradient or an asymmetry that the structure's symmetry forbids. Where it makes a site's atoms differ, the largest is given. An NQR line leaves out the hyperfine field of that order, which would split it.", "The remaining notes are on the crystal's structure and ground state.", "r²SCAN puts the magnetic metals Cr, Fe and Co too low in energy beside many of their compounds, so one that has been made can seem unstable, most of all where that element is among its competing phases. r²SCAN puts grey tin, the reference for Sn, about 0.1 eV per atom too far below white tin, the metal (against the real difference in Mehl et al., arXiv:2010.07168). So a metal's formation energy can be about 0.1 eV too high for each Sn atom, as our fit to measured intermetallics also finds, with a wide scatter. That changes its energy above the hull only where elemental Sn is a competing phase.", "r²SCAN can give a metal moments that are too large, or that the real one lacks, and can choose the wrong order."], "caution": "Some of these results are doubtful; see the notes after them.", "structure": {"cell": {"a": 3.079, "c": 12.501}, "sites": [["Cr", "2g", 0, 0, 0.3424], ["Cr", "2h", "1/3", "2/3", 0.1826], ["Sn", "1a", 0, 0, 0], ["Ge", "1d", "1/3", "2/3", 0.5], ["C", "2i", "2/3", "1/3", 0.262]], "relaxed_in": "r²SCAN", "starting_structure": "a calculated one from the Open Quantum Materials Database"}, "values": {"sites": {"Cr1": {"Vzz_1e21_V_per_m2": 0.01}, "Cr2": {"Vzz_1e21_V_per_m2": 0.76, "asymmetry": 0.0, "Vzz_axis": "along c", "isotope": "53Cr", "quadrupole_coupling_size_MHz": 2.74, "highest_NQR_line_MHz": 1.37}, "Sn": {"Vzz_1e21_V_per_m2": -23.3, "asymmetry": 0.0}, "Ge": {"Vzz_1e21_V_per_m2": -18.7, "asymmetry": 0.0, "isotope": "73Ge", "quadrupole_coupling_size_MHz": 88.7, "highest_NQR_line_MHz": 14.8}, "C": {"Vzz_1e21_V_per_m2": 0.16, "asymmetry": 0.0}}}, "ground_state": {"method": "r²SCAN", "program": "dft", "energy_above_hull_meV_per_atom": 22, "magnetic_order": "antiferromagnetic"}, "notes_on_the_results": {"notes": ["At Cr1, a coarser mesh of k-points changes the gradient by 118%.", "By Löwdin's projections, Cr1's d orbitals hold 4.99 electrons, and dxy + dx²−y² − (dxz + dyz)/2 − dz² is −0.01, with z along the axis of Vzz; Cr2's d orbitals hold 4.99 electrons, and dxy + dx²−y² − (dxz + dyz)/2 − dz² is 0.00, with z along the axis of Vzz. These counts move charge from anions to cations, so they compare only between sites with like neighbours, and to about 0.03 electron. A positive imbalance makes Vzz more positive, but uneven p orbitals, which aren't counted, often outweigh it.", "At Sn, Ge and C, a coarser mesh of k-points may change the gradient by up to a quarter, or by 0.04 × 10²¹ V/m² where it is small.", "At Cr1 the asymmetry comes out as 0.00, with Vzz along c, and 53Cr's coupling and highest NQR line as 0.053 and 0.026 MHz. Only Vzz is given as a value, and it shows only that the gradient is near zero, since in a metal so small a one may be mostly the k-mesh's noise."]}, "run_times": {"this_property": ["r²SCAN single point with electric field gradients, 2 runs (16 atoms, spin-polarised): 41 s (512 k-points) and 49 s (1,323 k-points) on 16 vCPUs (Intel Xeon).", "r²SCAN single point (16 atoms, 512 k-points, spin-polarised): 68 s on 16 vCPUs (Intel Xeon).", "Together these used 42 vCPU-minutes."]}}